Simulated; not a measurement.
{"formula": "CdS2", "space_group": "Pa-3", "property": "point defect", "of": {"defect": "N on S's site"}, "method": {"name": "r²SCAN supercell at one k-point, searched from several starting structures in PBEsol, corrected for its size, and set against HSE06's band edges", "program": "VASP 6.6.1, with our DFT code for the band edges and the permittivity, and pydefect 0.10.1 for the correction", "known_error": "Twenty-four acceptors' levels were 0.26 eV from measured ones on average, and mostly too deep; formation energies were 0.5 eV off for Schottky and Frenkel pairs, nearly all in halides, and a like calculation of neutral oxygen vacancies was 0.8 eV off."}, "notes": ["Charges from +1 to −1 were calculated, in a supercell of 48 atoms whose images lie 11.0 Å apart. There, at one mean-value k-point, away from Γ, VASP relaxed ten defect structures with PBEsol, and then, with r²SCAN, the best at each charge that the defect held. A relaxation stops, often at its first step in the second functional, once it is predicted to gain under 4 meV more in the first or 8 meV in the second, and that gain is counted. One that runs out of steps may have up to 50 meV left. The size correction (after Kumagai and Oba) uses a static permittivity of 13.0.", "The remaining notes are on the crystal's structure and ground state.", "The gap in r²SCAN is typically 20 to 30% too narrow, by our tests."], "caution": "Some of these results are doubtful; see the notes after them.", "values": {"host_band_gap_eV": 2.2, "stable_charges": [1, -1], "further_charges_may_be_stable": true, "transition_levels": [{"charges": "+1/-1", "above_valence_band_eV": 0.09, "below_conduction_band_eV": 2.11}], "formation_energy_with_fermi_level_at_valence_band_top_eV": {"+1": 4.01, "-1": 4.19}, "formation_energy_with_fermi_level_in_mid_gap_eV": 3.09, "growth_for_these_energies": {"favours_the_defect": "most", "chemical_potentials_from_elements_at_0_K_eV": {"N": -1.03, "S": 0.0}, "in_equilibrium_with": ["the phases into which the crystal would decompose, in its place", "N₂ gas at 1000 K and 1 bar", "elemental S"]}}, "structure": {"cell": {"a": 6.346}, "sites": [["Cd", "4a", 0, 0, 0], ["S", "8c", 0.4054, 0.4054, 0.4054]], "relaxed_in": "r²SCAN", "starting_structure": "a calculated one from the Materials Project"}, "ground_state": {"method": "r²SCAN", "program": "our DFT code", "energy_above_hull_meV_per_atom": 51, "magnetic_order": "none"}, "notes_on_the_results": {"notes": ["Aligned by the mean electrostatic potential, HSE06's valence-band top lies 0.39 eV below r²SCAN's, and its conduction-band bottom 0.21 eV above r²SCAN's, whose gap is 1.60 eV with the supercell's settings. Unless it is said below, a deep level stays put while those edges move, so its depth changes by that edge's shift.", "The level (+1/−1) takes more than one electron at once, but there the charge 0 lies 0.03 eV higher by a hydrogen-like estimate, so near that a negative U isn't shown.", "At a charge of −1, it has 1 S at 1.73 Å, where S had 1 S at 2.08 Å. At a charge of +1, it has 2 S at 1.63 to 1.74 Å, where S had 1 S at 2.08 Å, and lies 2.0 Å off the site, and one S atom has moved 0.8 Å off its site.", "These energies put the crystal 51 meV per atom above its competing phases of other formulas, so it is taken as level with them, which narrows the chemical potentials' range or fixes them.", "N₂ is taken as no richer than at 1000 K and 1 bar, and all else is at 0 K. No growth is in equilibrium with so unstable a crystal. Its own atoms' chemical potentials are on average 0.05 eV higher than those that are used, and one element's may be many times that, which would shift the formation energies, but not the levels.", "The level (+1/−1) lies inside r²SCAN's own valence band, and would leave the gap if it moved with that edge to HSE06's. The level (+1/−1) lies so near the valence-band top that the charge +1 may not be stable. At a charge of +1 it has moved so far that it is really an interstitial beside a vacancy. Only the nearest neighbours are listed, so longer bonds may be left out."]}, "run_times": {"this_property": ["Our DFT code, r²SCAN single point (12 atoms, 54 k-points): 6 s on 4 vCPUs (Intel Xeon).", "Our DFT code, HSE06 single point with band energies (12 atoms, 54 k-points, bands at 2 k-points): 40 s on 16 vCPUs (AMD EPYC).", "Our DFT code, r²SCAN single point with band energies (12 atoms, 5×5×5 k-mesh, bands at 4 k-points): 6 s on 4 vCPUs (AMD EPYC).", "Our DFT code, r²SCAN DFPT Γ-point phonons, permittivity and Born charges with their ground state (12 atoms, 54 k-points, further k-points of its own for the field's response): 17 s on 16 vCPUs (AMD EPYC).", "pydefect, finite-size charge corrections, 9 runs: 2 to 3 s each on 4 vCPUs (AMD EPYC), summing to 20 s.", "Its runs, timed or not, include those on the perfect crystal, and any on an element, but not those behind its hull of competing phases."]}}